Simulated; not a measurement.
{"formula": "HfPt3Zn2", "space_group": "P-3m1", "property": "optical response and colour of a metal", "method": {"name": "r²SCAN", "program": "dft", "known_error": "In our tests on 21 metals, its reflectance near 633 nm missed the measured one by 4 percentage points in the median, but by 19 to 28 in copper, TiN and AuAl₂, and in an earlier test by 38 in VN."}, "notes": ["The spectrum is that of independent particles, without local fields or spin–orbit coupling. The free electrons' damping isn't calculated, but taken as 0.1 eV. The transitions between bands are smeared by 0.1 eV, and their lifetimes, which would smooth peaks and dips, are left out.", "A reflectance is a flat surface's at normal incidence, and the colour is that of its mirror reflection in daylight. They and ε are means over polarisations. The film is free-standing and has that mean ε, and the sunlight is AM1.5G. The sphere is far smaller than the wavelength, and a value for a range is a mean over photon energy.", "The lowest plasmon is taken as the first energy at which ε₁ rises through zero with an ε₂ under 2, or under 5 if that zero is sharp. The strongest peak of energy loss can lie far higher. Over 8 eV ε₁ often grazes zero, so the plasmon can be many eV wide, and another zero could have counted. Its energy hasn't been tested against measurement."], "values": {"unscreened_plasma_energy_of_free_electrons_eV": 4.92, "least_unscreened_plasma_energy_over_polarisations_eV": 3.71, "polarisation_of_plasmon_and_onset": "across c", "lowest_plasmon_eV": 13.88, "interband_onset_eV": null, "reflectance_percent": {"450 nm": 37, "550 nm": 48, "633 nm": 63, "650 nm": 64}, "permittivity_at_633_nm": {"ε1": -7.2, "ε2": 11}, "interband_ε2": {"0.5 eV": 124, "0.75 eV": 56, "1 eV": 35, "1.25 eV": 21, "1.5 eV": 14, "2 eV": 10, "3 eV": 9.4, "5 eV": 9.7}, "plasmonic_quality_−ε1/ε2_at_633_nm": 0.67, "colour_CIELAB": {"L*": 76, "a*": 6, "b*": 14, "C*": 15}, "sunlight_absorbed_by_an_opaque_piece_percent": 34, "daylight_through_a_10_nm_film_percent": 41, "width_of_hyperbolic_range_eV": 0.0, "absorption_of_a_small_sphere_in_water_um2_per_um3": {"400 to 700 nm": 24, "700 to 1350 nm": 4.2}, "mean_interband_ε2_from_800_to_2500_nm": 41}, "structure": {"cell": {"a": 4.432, "c": 11.013}, "sites": [["Hf", "2d", "1/3", "2/3", 0.1737], ["Pt", "2c", 0, 0, 0.2689], ["Pt", "2d", "1/3", "2/3", 0.4221], ["Pt", "2d", "1/3", "2/3", 0.9216], ["Zn", "1a", 0, 0, 0], ["Zn", "1b", 0, 0, 0.5], ["Zn", "2d", "1/3", "2/3", 0.6647]], "relaxed_in": "r²SCAN", "starting_structure": "a calculated one from the Alexandria database"}, "ground_state": {"method": "r²SCAN", "program": "dft", "energy_above_hull_meV_per_atom": 75, "magnetic_order": "none"}, "notes_on_the_results": {"notes": ["The free electrons' plasma energy is 4.92 eV (5.4 across c and 3.7 along c). The plasmon is given for light polarised across c, where the crystal conducts best. That polarisation's ε₁ first rises through zero at 2.50 eV, but with an ε₂ of 8.0 that is too damped to count as a plasmon. The lowest zero that is sharp, or has little loss, is the plasmon at 13.88 eV.", "Up to 8 eV, the mean ε₂ of the transitions between bands has a local peak of 12 at 3.7 eV. For light polarised across c, the ε₂ of the transitions between bands is already over 1 at 0.3 eV, the lowest energy that is looked at, so no onset is given. A clear window, in which it stays under 1 just above the plasmon, is looked for only where the plasmon lies under 5 eV.", "At 633 nm, depending on the polarisation, it reflects 64% across c and 59% along c, a contrast of 6 points by the unrounded values.", "Between 0.5 and 5 eV, a small sphere of it in water absorbs with its most prominent peak at 2.48 eV, where its cross-section for each volume is 28 μm² per μm³ and ε is −2.9 + 9.1i for the polarisation that absorbs most. By 5 eV that cross-section has risen further, to 50. The sphere's plasmon needs ε₁ near −3.5 and a small ε₂.", "From 4.34 eV to 4.77 eV, ε₁ is negative for one polarisation and positive for another, and that is the widest of several such stretches. But to count as hyperbolic it has to be larger in size than ε₂ in both, and no such range is 0.05 eV wide. Within that stretch it comes nearest at 4.39 eV, where ε is 0.55 + 11i across c and −0.57 + 12i along c."]}, "run_times": {"this_property": ["r²SCAN single point with independent-particle optics (12 atoms, 400 k-points, 203 bands, k·p interpolation between the k-points): 3.1 min on 4 vCPUs (Intel Xeon)."]}}